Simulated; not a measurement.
{"formula": "FeF2", "space_group": "P2_1/c", "property": "relaxed structure and ground state", "method": {"name": "AM05", "program": "VASP 6.6.1", "in_general": "The crystal is relaxed with density functional theory in VASP, a plane-wave PAW code, using AM05, a GGA functional, with spin. DFT starts from a learned potential's guess (PET-MAD or PET-OMat) where that lies near the starting structure, and from the starting structure too where the guess goes far. A few collinear magnetic orders are tried wherever a moment survives, and the relaxation keeps the starting symmetry unless such an order lowers it. All this is at 0 K, for perfectly ordered crystals, without zero-point energy, spin–orbit coupling, a Hubbard U or long-range dispersion forces. VASP gives the energies, forces and stresses, and our own optimiser moves the atoms and the cell, with the stress corrected for the finite cutoff."}, "values": {"volume_Å3_per_atom": 11.61, "density_g_per_cm3": 4.48, "band_gap_eV": 0.46, "least_direct_gap_eV": 0.56, "magnetic_order": "antiferromagnetic", "net_spin_moment_μB_per_formula_unit": 0.0, "largest_atomic_spin_moment_μB": 3.35}, "structure": {"cell": {"a": 5.566, "b": 4.999, "c": 5.77, "beta": 119.83}, "sites": [["Fe", "4e", 0.2258, 0.012, 0.0171], ["F", "4e", 0.1137, 0.7285, 0.7313], ["F", "4e", 0.3943, 0.2021, 0.8028]], "relaxed_in": "AM05", "starting_structure": "a measured one from the Crystallography Open Database", "before_relaxation": {"space_group": "P4_2/mnm", "cell": {"a": 4.695, "c": 3.31}, "sites": [["Fe", "2a", 0, 0, 0], ["F", "4f", 0.301, 0.301, 0]]}}, "measured": ["The calculation began from the structure of COD 9007536 (Baur and Khan, Acta Crystallographica B, 1971, doi:10.1107/S0567740871005466)."], "notes_on_the_results": {"notes": ["Relaxed FeF₂: space group P2_1/c, 12 atoms in the primitive cell, 11.61 Å³ per atom, 4.48 g/cm³", "The crystal began in space group P4_2/mnm with 6 atoms in the primitive cell, and lost some of that symmetry.", "Neighbours: Fe has 6 F at 2.02 to 2.12 Å and 1 Fe at 2.42 Å [FeF₆ octahedron, angles 83 to 107°]. F1 has 3 Fe (1 at 2.02 and 2 at 2.03 Å). F2 has 3 Fe (1 at 2.03, 1 at 2.11 and 1 at 2.12 Å).", "Elemental F couldn't be calculated in AM05, so there is no formation energy.", "Magnetism: antiferromagnetic, with no net moment. Spins are parallel out to 3.16 Å, and opposed in all of the Fe–Fe pairs at 3.74 Å and in all at 3.79 Å. The spins form alternating (001) layers, 2.5 Å apart. In the usual tetragonal axes of the undistorted crystal, they are (100) layers. The pairs that F bridges at over 140° are Fe–F–Fe at 3.90 Å (148°), all opposed. The moments within atomic spheres, whose radii are about 0.4 of each atom's shortest bond and so grow with it, are Fe ±3.35, F1 ±0.05 μB.", "This is the lowest state found from 16 collinear starts. On the structure to which parallel spins first relaxed, rougher runs with fewer k-points give the states these energies in meV per Fe, by the share of Fe–Fe pairs that are opposed: this order (none at 2.83 Å, all at 3.82 Å and none at 5.01 Å), −33; none at 2.83 Å, half at 3.82 Å and half at 5.01 Å, −24; none at 2.83 Å, half at 3.82 Å and 3/4 at 5.01 Å, −19.8; none at 2.83 Å, half at 3.82 Å and all at 5.01 Å, −17.7; parallel, 0; all at 2.83 Å, half at 3.82 Å and none at 5.01 Å, +216. With each relaxed and with the full k-points, this state lies 62 meV per Fe below parallel spins. The list leaves out further states, from +36 up. In the list, the states at −19.8, 0 and +216 are metals.", "Parallel spins gain 73 meV per Fe by a distortion that changes the crystal's symmetry, to which an opposed order led, and the comparison allows for that.", "Band gap (AM05): 0.46 eV, indirect, from the zone-boundary point k = (0.5, 0, 0) to the zone-boundary point k = (0, 0.5, 0). The least direct gap is 0.56 eV, at a point near k = (0.15, 0.28, −0.57). Here k is in the reciprocal axes of the conventional cell."]}, "run_times": {"this_calculation": ["VASP, AM05 single point, 22 runs: from 19 s (6 atoms, 180 k-points, light settings) to 2.6 min (12 atoms, 90 k-points, spin-polarised, light settings) on 16 vCPUs, summing to 23 min.", "VASP, AM05 single point, 10 runs (24 atoms, spin-polarised): from 2.7 min (48 k-points, light settings) to 8.3 min (128 k-points) on 32 vCPUs, summing to 51 min.", "The learned potential PET-OMat, finite-difference Hessian to precondition DFT's relaxation, 8 runs: from 7 s (6 atoms) to 13 s (24 atoms) on 4 vCPUs (AMD EPYC), summing to 72 s.", "VASP, AM05 relaxation, 4 runs (6 atoms, spin-polarised): from 46 s (128 k-points, 3 steps) to 4.5 min (250 k-points, 8 steps) on 16 vCPUs, summing to 9.1 min.", "VASP, AM05 relaxation, 4 runs (24 atoms, spin-polarised): from 10 min (36 k-points, 5 steps) to 82 min (72 k-points, 7 steps) on 32 vCPUs, summing to 2.6 h.", "VASP, AM05 single point with band energies (12 atoms, 150 k-points, bands at 590 k-points, spin-polarised): 22 min on 16 vCPUs (Intel Xeon).", "Together these used 126 vCPU-hours."]}}